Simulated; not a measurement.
{"formula": "Mo3Sb7", "space_group": "Im-3m", "property": "relaxed structure and ground state", "method": {"name": "r²SCAN", "program": "VASP 6.6.1", "in_general": "The crystal is relaxed with density functional theory in VASP, a plane-wave PAW code, using r²SCAN, a meta-GGA functional, with spin. DFT starts from a learned potential's guess (PET-MAD or PET-OMat) where that lies near the starting structure, and from the starting structure too where the guess goes far. A few collinear magnetic orders are tried wherever a moment survives, and the relaxation keeps the starting symmetry unless such an order lowers it. All this is at 0 K, for perfectly ordered crystals, without zero-point energy, spin–orbit coupling, a Hubbard U or long-range dispersion forces. VASP gives the energies, forces and stresses, and our own optimiser moves the atoms and the cell, with the stress corrected for the finite cutoff."}, "values": {"volume_Å3_per_atom": 22.3, "density_g_per_cm3": 8.49, "formation_energy_eV_per_atom": 0.005, "cohesive_energy_eV_per_atom": 3.45, "band_gap_eV": 0.0, "magnetic_order": "none"}, "structure": {"cell": {"a": 9.626}, "sites": [["Mo", "12e", 0.3421, 0, 0], ["Sb", "12d", 0.25, 0, 0.5], ["Sb", "16f", 0.1606, 0.1606, 0.1606]], "relaxed_in": "r²SCAN", "starting_structure": "a calculated one from the Alexandria database", "before_relaxation": {"space_group": "Im-3m", "cell": {"a": 9.648}, "sites": [["Mo", "12e", 0.3409, 0, 0], ["Sb", "12d", 0.25, 0, 0.5], ["Sb", "16f", 0.1603, 0.1603, 0.1603]]}}, "notes_on_the_results": {"notes": ["Relaxed Mo₃Sb₇: space group Im-3m, 20 atoms in the primitive cell, 22.30 Å³ per atom, 8.49 g/cm³", "Neighbours: Mo has 8 Sb (4 at 2.80 and 4 at 2.85 Å) and 1 Mo at 3.04 Å. Sb1 has 4 Mo at 2.85 Å and 4 Sb at 3.40 Å. Sb2 has 3 Mo at 2.80 Å and 4 Sb (1 at 2.98 and 3 at 3.09 Å).", "Formation energy: 0.005 eV per atom, from bcc Mo (space group Im-3m) and rhombohedral Sb (space group R-3m).", "Magnetism: no moments. No lower state came from starting with parallel or opposed spins.", "Band gap (r²SCAN): none, so it is a metal. The density of states at the Fermi level, averaged over about 0.1 eV, is 0.88 per eV per atom."]}, "run_times": {"this_calculation": ["The learned potential PET-MAD, first guess at the structure, which DFT may not use (20 atoms): 14 s on 4 vCPUs (AMD EPYC).", "VASP, r²SCAN single point, 3 runs (20 atoms, light settings): from 16 min (3×3×3 k-mesh, spin-polarised) to 37 min (4×4×4 k-mesh, spin-polarised) on 4 vCPUs (AMD EPYC), summing to 72 min.", "VASP, r²SCAN single point, 6 runs: from 9.5 min (20 atoms, 5×5×5 k-mesh) to 65 min (40 atoms, 32 k-points, spin-polarised, light settings) on 16 vCPUs (AMD EPYC), summing to 3.3 h.", "The learned potential PET-OMat, finite-difference Hessian to precondition DFT's relaxation (20 atoms): 9 s on 4 vCPUs (AMD EPYC).", "VASP, r²SCAN relaxation (20 atoms, 4×4×4 k-mesh, 3 steps): 19 min on 16 vCPUs (AMD EPYC).", "VASP, r²SCAN single point with band energies (20 atoms, 5×5×5 k-mesh, bands at 32 k-points): 15 min on 16 vCPUs (Intel Xeon).", "Together these used 67 vCPU-hours."]}}